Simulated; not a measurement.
{"formula": "Al8SbAs7", "space_group": "F-43m", "property": "a dopant's or impurity's charge states, levels and formation energy", "of": {"defect": "Cr on Al's site", "site": ["Al", "16e", 0.13, 0.13, 0.13]}, "series": ["Guests on Al's site in Al8SbAs7 (F-43m)", "Cr on Al's site in different crystals"], "results": {"r²SCAN": {"method": {"name": "r²SCAN supercell at one k-point, searched from several starting structures in PBEsol, corrected for its size, and set against HSE06's band edges, with the energies of the states that are stable or nearly so from a larger supercell of 128 atoms at four k-points", "program": "VASP 6.6.1 for the supercells and the alignment of the band edges, and our DFT code for the host's permittivities, gap in HSE06 and competing phases, with our own scripts for the search, the relaxations and the size correction", "known_error": "As it's run here, against 45 measured levels of 3d metals on a site (19 in Si or Ge), this method was 0.21 eV off on average, or 17% of the gap (101% at worst), and mostly too high, where guessing mid-gap is 24% off. Any that it didn't find in the gap (8) count as at its edge. That missed our pass mark, since it often mistook the change from one guest to another. As it's run here, 30 levels of 3d metals were 0.19 eV from measured ones on average, or 22% of their mean depth, and mostly too high. Any that it didn't find in the gap (1) count as at its edge. The tests of the method as it's run here weren't blind: the calculation, and our rules for which values count, were refined after results on those cases had been seen, though nothing was fitted to them. With earlier builds and no larger supercell, a blind test passed our mark on 28 levels of Ti to Cu, nearly all in tetrahedral semiconductors, whose depths were 0.18 eV from measured ones on average (21% of the mean depth), though both in gaps of over 3.5 eV were 0.8 eV too high. Formation energies were checked only for 8 interstitial 3d metals in Si, and were 0.43 eV (16%) from measured ones on average, and mostly too low.", "formation_energies": "They are VASP's, all raised by 0.02 eV, which is our DFT code's difference from it on single points at a charge of 0, each with its own elements. That is because VASP's PAW files here are lighter."}, "values": {"host_band_gap_in_HSE06_eV": 1.65, "stable_charges": [1, 0, -1], "transition_levels": [{"charges": "+1/0", "above_valence_band_eV": 0.45, "below_conduction_band_eV": 1.21}, {"charges": "0/-1", "above_valence_band_eV": 1.17, "below_conduction_band_eV": 0.48}], "formation_energy_with_fermi_level_at_valence_band_top_eV": {"+1": 1.04, "0": 1.48, "-1": 2.65, "-2": 4.62}, "formation_energy_with_fermi_level_in_mid_gap_eV": 1.48, "growth_for_these_energies": {"favours_the_defect": "most", "chemical_potentials_from_elements_at_0_K_eV": {"Cr": -0.11, "Al": -0.35}, "in_equilibrium_with": ["the phases into which the crystal would decompose, in its place", "solid CrSb from the Materials Project", "solid AlSb from the Materials Project"]}, "unpaired_electrons": {"+1": 2, "0": 3, "-1": 4}, "capture_of_a_carrier": {"charge_before": -1, "captures": "hole", "zero_phonon_line_eV": 1.17, "relaxation_energy_eV": 0.13, "mean_phonon_energy_meV": 33, "huang_rhys_factor": 4.1, "classical_barrier_to_nonradiative_capture_eV": 2.01, "emission_peak_if_radiative_eV": 1.04, "emission_width_at_300_K_eV": 0.21}}, "bader_charges": {"method": "Bader's partition of r²SCAN's density in our DFT code, on VASP's structures and spins, in units of e. They are usually much smaller than formal charges.", "by_the_cell's_charge": {"+1": {"guest": 0.97, "atom_that_it_replaces": 2.07, "nearest_neighbours": [{"element": "Sb", "count": 1, "mean_charge": -1.47, "in_the_perfect_crystal": -1.97}, {"element": "As", "count": 3, "mean_charge": -1.72, "in_the_perfect_crystal": -2.09}]}, "0": {"guest": 0.95, "atom_that_it_replaces": 2.07, "nearest_neighbours": [{"element": "Sb", "count": 1, "mean_charge": -1.57, "in_the_perfect_crystal": -1.97}, {"element": "As", "count": 3, "mean_charge": -1.85, "in_the_perfect_crystal": -2.09}]}, "−1": {"guest": 0.86, "atom_that_it_replaces": 2.07, "nearest_neighbours": [{"element": "Sb", "count": 1, "mean_charge": -1.67, "in_the_perfect_crystal": -1.97}, {"element": "As", "count": 3, "mean_charge": -1.97, "in_the_perfect_crystal": -2.09}]}}}, "second_code": {"method": "Our DFT code repeated the stable states in r²SCAN as single points on VASP's structures and spins, with its own PAW files and its own energies of the elements. It then searched each for a lower electronic state, with the spin free and the atoms held. The structures, the band edges, any change in a larger supercell and any hydrogen-like estimate are taken from the first calculation, so those aren't checked.", "levels_above_valence_band": {"(+1/0)": {"VASP_eV": 0.45, "dft_eV": 0.46, "difference_as_percent_of_the_gap": 0.5}, "(0/−1)": {"VASP_eV": 1.17, "dft_eV": 1.19, "difference_as_percent_of_the_gap": 1.0}}, "formation_energy_from_the_elements_in_mid_gap": {"VASP_eV": 1.71, "dft_eV": 1.72, "difference_as_percent": 1.1}, "search_by_charge": {"+1": "It found no state more than 0.05 eV lower.", "0": "It found no state more than 0.05 eV lower.", "−1": "It found no state more than 0.05 eV lower."}}}, "HSE06": {"method": {"name": "HSE06 supercell at one k-point, with the atoms relaxed from where r²SCAN left them after a search in PBEsol, and corrected for its size, with r²SCAN's changes of energy in a larger supercell of 128 atoms at four k-points", "program": "Our DFT code, after the semilocal runs in VASP 6.6.1, with our own scripts for the search, the relaxations and the size correction", "known_error": "As it's run here, against 45 measured levels of 3d metals on a site (19 in Si or Ge), this method was 0.18 eV off on average, or 16% of the gap (101% at worst), where guessing mid-gap is 24% off. Any that it didn't find in the gap (7) count as at its edge. That missed our pass mark, since it often mistook the change from one guest to another. As it's run here, 30 levels of 3d metals were 0.18 eV from measured ones on average, or 21% of their mean depth. Any that it didn't find in the gap (5) count as at its edge. The tests of the method as it's run here weren't blind: the calculation, and our rules for which values count, were refined after results on those cases had been seen, though nothing was fitted to them."}, "values": {"host_band_gap_eV": 1.66, "stable_charges": [1, 0, -1], "transition_levels": [{"charges": "+1/0", "above_valence_band_eV": 0.17, "below_conduction_band_eV": 1.49}, {"charges": "0/-1", "above_valence_band_eV": 0.93, "below_conduction_band_eV": 0.73}], "capture_of_a_carrier": {"charge_before": -1, "captures": "hole", "zero_phonon_line_eV": 0.93, "relaxation_energy_eV": 0.16, "mean_phonon_energy_meV": 33, "huang_rhys_factor": 4.8, "classical_barrier_to_nonradiative_capture_eV": 0.95, "emission_peak_if_radiative_eV": 0.77, "emission_width_at_300_K_eV": 0.23}}}, "DD-RSH-CAM": {"method": {"name": "DD-RSH-CAM supercell at one k-point, with the atoms relaxed from where r²SCAN left them after a search in PBEsol, and corrected for its size, with r²SCAN's changes of energy in a larger supercell of 128 atoms at four k-points", "program": "Our DFT code, after the semilocal runs in VASP 6.6.1, with our own scripts for the search, the relaxations and the size correction", "known_error": "As it's run here, against 42 measured levels of 3d metals on a site (19 in Si or Ge), this method was 0.23 eV off on average, or 19% of the gap (89% at worst), where guessing mid-gap is 24% off. Any that it didn't find in the gap (7) count as at its edge. That missed our pass mark, since it often mistook the change from one guest to another. It gave no value for 3 more. As it's run here, 27 levels of 3d metals were 0.44 eV from measured ones on average, or 51% of their mean depth. We count that as a miss. Any that it didn't find in the gap (7) count as at its edge. It gave no value for 3 more, which may be the harder ones. The tests of the method as it's run here weren't blind: the calculation, and our rules for which values count, were refined after results on those cases had been seen, though nothing was fitted to them."}, "values": {"host_band_gap_eV": 1.78, "stable_charges": null, "transition_levels": [{"charges": "+1/0", "above_valence_band_eV": null, "below_conduction_band_eV": null}, {"charges": "0/-1", "above_valence_band_eV": 0.81, "below_conduction_band_eV": 0.97}], "capture_of_a_carrier": {"check_of_the_relaxation_energy": {"method": "r²SCAN in VASP, on its own structures, corrected for each cell's size", "in_the_first_supercell_at_one_k_point_eV": 0.15, "in_128_atoms_with_four_k_points_eV": 0.17}, "charge_before": 0, "captures": "electron", "zero_phonon_line_eV": 0.97, "relaxation_energy_eV": 0.15, "mean_phonon_energy_meV": 33, "huang_rhys_factor": 4.4, "classical_barrier_to_nonradiative_capture_eV": 1.16, "emission_peak_if_radiative_eV": 0.83, "emission_width_at_300_K_eV": 0.22}}}}, "agreement": "The functionals r²SCAN and HSE06 agree that this defect can turn positive (a donor level) or negative (an acceptor level), and that it is stable at a charge of +1, 0 and −1. A level counts here however deep it is, and needn't dope the crystal. The defect has no settled list of charges in DD-RSH-CAM. Of the levels that can be compared, (0/−1) differs most: r²SCAN, HSE06 and DD-RSH-CAM put it 71%, 56% and 46% of the way up their gaps, and differ by 25% of the gap. Levels that aren't settled in DD-RSH-CAM are left out of this comparison, and may differ more. These results aren't independent: the hybrids start from r²SCAN's structures and spins, or from each other's, and try no other charge, and r²SCAN takes HSE06's band edges.", "formation_energy_from_the_elements_in_mid_gap": {"about": "The guest comes from its element at 0 K, and any atom that it replaces returns to its own, so no compound limits their chemical potentials. The Fermi level is in the middle of HSE06's gap, and each method has its own lowest charge there. The elements have r²SCAN's structures and magnetic orders in each method, but for weak moments and moves worth under 0.05 eV, and any change that r²SCAN found in a larger supercell is added in each. Unless it's noted otherwise, the r²SCAN and rev-vdW-DF2 values are VASP's, shifted by our DFT code's difference from it on single points in r²SCAN. The HSE06 value comes from the same code and supercells as its levels, with no dispersion forces. The rev-vdW-DF2 value comes from single points in VASP on r²SCAN's structures and spins, at each charge within 0.5 eV of the lowest in r²SCAN. HSE06's and rev-vdW-DF2's formation energies haven't been checked against measurements. HSE06's value rests on elemental Cr, and a hybrid is poorly suited to a magnetic metal.", "r²SCAN": {"program": "VASP, shifted towards our DFT code", "charge": 0, "energy_eV": 1.72}, "HSE06": {"program": "our DFT code", "charge": 0, "energy_eV": 1.68, "by_charge_with_fermi_level_at_valence_band_top_eV": {"+1": 1.51, "0": 1.68, "−1": 2.61}}, "rev-vdW-DF2": {"program": "VASP, shifted towards our DFT code", "charge": 0, "energy_eV": 2.04}, "agreement": {"on_the_sign": "they agree", "spread_eV": 0.36, "spread_as_percent_of_the_mean_size": 20}}, "explaining_quantities": {"about": "These are for the first supercell, and the charges that came out stable, except those whose energy is only an estimate. Each functional relaxes from the last one's structure, and stops once it's predicted to gain under 8 meV more (16 in r²SCAN, after its first step), so distances may be a few hundredths of an Å off its own minimum, or still the last one's. One k-point can split bonds that should be equal, by as much as 6% for a soft centre in a narrow gap, and so a splitting of that size doesn't show a real distortion. A guest's move off its site may be false too. Orbitals are Kohn–Sham ones at the supercell's one k-point, which misses the band edges, and count from that functional's own valence-band top with no correction for the cell's charge, so they aren't transition levels. The nearest atoms needn't all be bonded.", "host_band_edges_on_r²SCAN's_structure_with_the_mean_potentials_aligned": {"r²SCAN": {"valence_band_top_eV": 0.0, "conduction_band_bottom_eV": 1.37}, "HSE06": {"valence_band_top_eV": -0.25, "conduction_band_bottom_eV": 1.4}}, "host_static_permittivity_in_r²SCAN_principal_values": [10.5, 10.5, 10.5], "r²SCAN": {"moments_and_shares": "within VASP's atomic spheres", "nearest_atoms_of_the_replaced_atom_Å": {"As": [2.46, 2.46, 2.46], "Sb": [2.59]}, "by_charge": {"+1": {"nearest_atoms_Å": {"As": [2.43, 2.43, 2.44], "Sb": [2.58]}, "guest_off_its_site_Å": 0.1, "largest_move_of_a_host_atom_Å": 0.08, "the_cell's_moment_μB": 2, "moment_on_the_guest_μB": 2.69, "highest_filled_orbital": {"eV": -0.25, "percent_on_the_guest": 3}, "lowest_empty_orbital": {"eV": 0.4, "percent_on_the_guest": 62}}, "0": {"nearest_atoms_Å": {"As": [2.46, 2.46, 2.47], "Sb": [2.63]}, "guest_off_its_site_Å": 0.19, "largest_move_of_a_host_atom_Å": 0.14, "the_cell's_moment_μB": 3, "moment_on_the_guest_μB": 3.0, "highest_filled_orbital": {"eV": 0.14, "percent_on_the_guest": 55}, "lowest_empty_orbital": {"eV": 0.88, "percent_on_the_guest": 61}}, "-1": {"nearest_atoms_Å": {"As": [2.48, 2.48, 2.5], "Sb": [2.64]}, "guest_off_its_site_Å": 0.19, "largest_move_of_a_host_atom_Å": 0.13, "the_cell's_moment_μB": 4, "moment_on_the_guest_μB": 3.31, "highest_filled_orbital": {"eV": 0.88, "percent_on_the_guest": 65}, "lowest_empty_orbital": {"eV": 1.38, "percent_on_the_guest": 58}}}}, "HSE06": {"moments_and_shares": "Hirshfeld's and Voronoi's, in our DFT code", "nearest_atoms_of_the_replaced_atom_Å": {"As": [2.46, 2.46, 2.46], "Sb": [2.58]}, "by_charge": {"+1": {"nearest_atoms_Å": {"As": [2.45, 2.46, 2.46], "Sb": [2.61]}, "guest_off_its_site_Å": 0.12, "largest_move_of_a_host_atom_Å": 0.08, "the_cell's_moment_μB": 2, "moment_on_the_guest_μB": 3.19, "highest_filled_orbital": {"eV": -0.27, "percent_on_the_guest": 2}, "lowest_empty_orbital": {"eV": 0.69, "percent_on_the_guest": 26}}, "0": {"nearest_atoms_Å": {"As": [2.47, 2.47, 2.48], "Sb": [2.63]}, "guest_off_its_site_Å": 0.19, "largest_move_of_a_host_atom_Å": 0.14, "the_cell's_moment_μB": 3, "moment_on_the_guest_μB": 3.41, "highest_filled_orbital": {"eV": -0.16, "percent_on_the_guest": 21}, "lowest_empty_orbital": {"eV": 1.29, "percent_on_the_guest": 46}}, "-1": {"nearest_atoms_Å": {"As": [2.49, 2.49, 2.52], "Sb": [2.63]}, "guest_off_its_site_Å": 0.19, "largest_move_of_a_host_atom_Å": 0.13, "the_cell's_moment_μB": 4, "moment_on_the_guest_μB": 3.75, "highest_filled_orbital": {"eV": 0.5, "percent_on_the_guest": 30}, "lowest_empty_orbital": {"eV": 1.84, "percent_on_the_guest": 33}}}}, "DD-RSH-CAM": {"moments_and_shares": "Hirshfeld's and Voronoi's, in our DFT code", "nearest_atoms_of_the_replaced_atom_Å": {"As": [2.46, 2.46, 2.46], "Sb": [2.58]}, "by_charge": {"+1": {"is_settled": false, "nearest_atoms_Å": {"As": [2.49, 2.53, 2.53], "Sb": [2.69]}, "guest_off_its_site_Å": 0.17, "largest_move_of_a_host_atom_Å": 0.16, "the_cell's_moment_μB": 2, "moment_on_the_guest_μB": 3.52, "highest_filled_orbital": {"eV": -0.25, "percent_on_the_guest": 2}, "lowest_empty_orbital": {"eV": 0.58, "percent_on_the_guest": 10}}, "0": {"is_settled": false, "nearest_atoms_Å": {"As": [2.5, 2.5, 2.52], "Sb": [2.7]}, "guest_off_its_site_Å": 0.2, "largest_move_of_a_host_atom_Å": 0.18, "the_cell's_moment_μB": 3, "moment_on_the_guest_μB": 3.59, "highest_filled_orbital": {"eV": -0.21, "percent_on_the_guest": 3}, "lowest_empty_orbital": {"eV": 1.23, "percent_on_the_guest": 22}}, "-1": {"is_settled": false, "nearest_atoms_Å": {"As": [2.53, 2.53, 2.56], "Sb": [2.65]}, "guest_off_its_site_Å": 0.19, "largest_move_of_a_host_atom_Å": 0.15, "the_cell's_moment_μB": 4, "moment_on_the_guest_μB": 3.81, "highest_filled_orbital": {"eV": 0.24, "percent_on_the_guest": 14}, "lowest_empty_orbital": {"eV": 2.14, "percent_on_the_guest": 16}}}}}, "structure": {"host": {"relaxed_in": "r²SCAN", "relaxed_by": "our DFT code", "cell": {"a": 11.485}, "sites": [["Al", "16e", 0.13, 0.13, 0.13], ["Al", "16e", 0.6246, 0.6246, 0.6246], ["Sb", "4a", 0, 0, 0], ["As", "4b", 0.5, 0.5, 0.5], ["As", "24g", 0.5005, 0.25, 0.25]], "starting_structure": "an ordered model of a disordered alloy, made by putting other elements into a structure from the Materials Project or the Crystallography Open Database and relaxing it with the learned potential PET-OMat"}, "defect_in_r²SCAN": {"supercell_vectors_Å": [[0.0, 11.485, 0.0], [-11.485, 0.0, 0.0], [0.0, 0.0, 11.485]], "the_16_nearest_atoms_from_the_guest_by_charge_Å": {"+1": [["As", 1.38, -1.54, 1.28], ["As", -1.54, 1.38, 1.29], ["As", 1.32, 1.32, -1.57], ["Sb", -1.45, -1.46, -1.56], ["Al", 0.01, 2.75, 2.66], ["Al", 2.75, 0.01, 2.66], ["Al", 2.74, 2.73, -0.1], ["Al", -2.97, -0.1, 2.74], ["Al", -0.1, -2.97, 2.74], ["Al", -2.97, 2.82, -0.19], ["Al", 2.82, -2.97, -0.19], ["Al", -0.1, 2.8, -3.03], ["Al", 2.8, -0.1, -3.03], ["Al", -2.99, -3.0, -0.07], ["Al", -3.0, 0.02, -3.09], ["Al", 0.02, -3.0, -3.09]], "0": [["As", 1.19, -1.67, 1.36], ["As", -1.67, 1.19, 1.36], ["As", 1.29, 1.28, -1.67], ["Sb", -1.54, -1.54, -1.48], ["Al", 2.62, 2.62, -0.1], ["Al", -0.14, 2.61, 2.69], ["Al", 2.61, -0.14, 2.69], ["Al", 2.67, -3.05, -0.12], ["Al", -3.05, 2.67, -0.12], ["Al", -0.18, 2.71, -3.02], ["Al", 2.71, -0.19, -3.02], ["Al", -0.21, -3.09, 2.8], ["Al", -3.09, -0.21, 2.8], ["Al", -3.09, -0.11, -3.03], ["Al", -0.11, -3.09, -3.03], ["Al", -3.09, -3.09, -0.05]], "-1": [["As", 1.3, -1.7, 1.25], ["As", -1.7, 1.3, 1.25], ["As", 1.29, 1.29, -1.71], ["Sb", -1.51, -1.51, -1.56], ["Al", -0.15, 2.64, 2.6], ["Al", 2.64, -0.15, 2.6], ["Al", 2.64, 2.64, -0.19], ["Al", -0.14, -3.04, 2.69], ["Al", -3.04, -0.14, 2.69], ["Al", -3.05, 2.74, -0.18], ["Al", -0.14, 2.72, -3.07], ["Al", 2.74, -3.05, -0.18], ["Al", 2.72, -0.14, -3.07], ["Al", -3.05, -3.05, -0.14], ["Al", -0.09, -3.05, -3.09], ["Al", -3.05, -0.09, -3.09]]}}}, "notes": {"on all the methods": ["Charges from +3 to −3 were calculated, in a supercell of 64 atoms whose images lie 11.5 Å apart. There, at one mean-value k-point, away from Γ, VASP relaxed 94 defect structures with PBEsol, and then, with r²SCAN, the best at each charge that the defect held. A relaxation stops, often at its first step in the second functional, once it is predicted to gain under 4 meV more in the first or 8 meV in the second (16 after its first step), and that gain is counted. One that runs out of steps may have up to 50 meV left. The size correction (after Kumagai and Oba) uses a static permittivity of 10.5. Of the structures in PBEsol, 16 began from random distortions on the reported site, at charges of +1, 0, −1 and −2. Where PBEsol left other forms near the best there, the lowest few were relaxed in r²SCAN too. That stage found no clearly lower state that is counted. Each of two sites of Al had its own search through the charges. The numbers here are for the site Al1, on which the defect costs least in r²SCAN, to within 0.05 eV, at a charge of 0.", "The levels on the other site are only for information, and are from r²SCAN's energies in the first supercell, counted from HSE06's valence-band top. On Al2 it costs 0.23 eV more in mid-gap, and has (+1/0) at 0.21 eV; (0/−1) at 1.00 eV.", "Only the nearest neighbours are listed, so longer bonds may be left out.", "An element's sites are numbered in the order in which the structure lists them.", "Every value leaves out spin–orbit coupling, which in r²SCAN narrows the host's gap by 0.13 eV (9%).", "The host was relaxed with its symmetry kept. On a coarser k-mesh that both codes took, VASP's gap with the supercell's PAW files differs from our DFT code's in HSE06 by +0.020 eV (+1.2%), and in DD-RSH-CAM by +0.085 eV (+4.8%). The conduction-band bottom is set by our DFT code's gap, so depths below it from VASP's cells would change by as much against VASP's own.", "DD-RSH-CAM's share of exact exchange comes from the electronic permittivity in r²SCAN, and wasn't made self-consistent. Fitted to the screening in the random-phase approximation on r²SCAN's bands, its inverse range is 1.18 Å⁻¹.", "The search can still miss a lower structure. In 91 settled defects of a random sample, twelve further random starting structures at each charge that they held lowered the least energy at some Fermi level by over 0.1 eV in 11, in r²SCAN's first supercell. The median of those falls was 0.4 eV (17% of the gap), and the largest 1.9 eV. Counting unstable charges too, 27 of 424 states fell by over 0.1 eV. This record's values include no such further random structures.", "To scale any error here, 0.1 eV is 6% of this crystal's gap in HSE06. The tests and other runs of ours that the methods' notes cite mostly used earlier builds of the programs."], "on r²SCAN": ["Aligned by the mean electrostatic potential, HSE06's valence-band top lies 0.25 eV below r²SCAN's, and its conduction-band bottom 0.03 eV above r²SCAN's, whose gap is 1.37 eV with the supercell's settings. Unless it is said below, a deep level stays put while those edges move, so its depth changes by that edge's shift.", "With r²SCAN, VASP also relaxed the states that are stable or nearly so in a larger supercell, of 128 atoms whose images lie 16.2 Å apart, and corrected them likewise. That changed their energies by +0.05 eV at +1, +0.13 eV at 0 and +0.08 eV at −1. In that cell they and the perfect crystal were last relaxed with four k-points in place of one, which by itself changed their energies by up to 0.04 eV. The results include those changes, while the structures and the relaxation that follows a capture are the first cell's. Any other charge takes the change of the nearest one that was repeated. Counting from the valence-band top, the first cell alone gave (+1/0) at 0.37 eV; (0/−1) at 1.22 eV. A still larger cell might move the formation energy by up to as much again, either way.", "At a charge of +1, with two unpaired electrons and 80% of the atoms' spin on one Cr, it has 3 As at 2.43 Å and 1 Sb at 2.58 Å, where Al had 3 As at 2.46 Å and 1 Sb at 2.59 Å. At a charge of 0, with three unpaired electrons and 86% of the atoms' spin on one Cr, it has 3 As at 2.46 Å and 1 Sb at 2.63 Å, where Al had 3 As at 2.46 Å and 1 Sb at 2.59 Å. At a charge of −1, with four unpaired electrons and 90% of the atoms' spin on one Cr, it has 3 As at 2.49 Å and 1 Sb at 2.64 Å, where Al had 3 As at 2.46 Å and 1 Sb at 2.59 Å.", "These energies put the crystal 20 meV per atom above its competing phases of other formulas, which is within the functional's error, so it is taken as level with them, which narrows the chemical potentials' range or fixes them.", "At a charge of −1 the defect can capture a hole from the valence-band top, which frees 1.17 eV. The atoms then move, by 1.9 amu^½ Å in mass-weighted distance, and give 0.13 eV to phonons, so the emission peaks at 1.04 eV. Of that relaxation, 0.03 eV is the correction for the cell's size, mostly for the ions' polarisation beyond it. The motion and its forces are only those within the cell. By the forces that set off that motion, the phonons' mean energy is 33 meV, and so the Huang–Rhys factor is 4.1. That makes the band 0.16 eV wide at half its height in the cold, and 0.21 eV at 300 K. The two states' parabolas cross 2.0 eV up, which is the classical barrier to capture without light. Any error in HSE06's gap passes into these energies. Stiff modes rule the phonons' mean energy, so the Huang–Rhys factor is a lower bound. This isn't the light of a transition within Cr's own d or f shells, which wasn't calculated. In our tests of an earlier version of this method in GaN, emission peaks were 0.15 to 0.9 eV too low, or 4 to 26% of its gap. This capture's relaxation rests on one k-point in the first supercell, and has no usable check on more. ", "Where Cr has a partly filled d or f shell, its levels are less sure, since r²SCAN misplaces such a shell.", "No formation energy is given at a charge of +3 or −3, where the spin that lay lowest in PBEsol had some of its charge in a band, so that the one that was kept may be an excited state.", "The chemical potentials rest on energies at 0 K in r²SCAN, by our DFT code, of the elements, the host and any competing phases, each relaxed within its symmetry and searched for lower magnetic states in small cells. Those phases were picked from lists of known and predicted crystals by earlier calculations and learned potentials' estimates, so one may have been missed. Unmeasured cells that seem to be only the host with a little of the guest weren't counted.", "The formation energy depends only on the difference between the two chemical potentials, and other pairs may give the same."], "on HSE06": ["Our DFT code then relaxed the perfect cell and eight of the defect's structures in HSE06, on the same lattice. The perfect cell's atoms moved by up to 0.01 Å, which gained 0.00 eV, and the defect's structures were given the same moves beforehand. The valence-band top and the gap of 1.66 eV are HSE06's by our DFT code for the crystal's own cell, whose atoms were relaxed likewise, but on a k-mesh and with its symmetry kept. That widened the gap by 0.01 eV.", "At each structure's end our DFT code searched for a lower electronic state, with the net spin free. The atoms were held in that search, so it can miss a state that is lower only once they have moved. At a charge of +3 it found a state 1.17 eV lower, with a net moment of 4.0 μB, which isn't counted, since a carrier is in a band or a wide orbital there, which gains too much by exchange with itself in so small a cell.", "With r²SCAN, VASP also relaxed the states that are stable or nearly so in a larger supercell, of 128 atoms whose images lie 16.2 Å apart, and corrected them likewise. That changed their energies by +0.05 eV at +1, +0.13 eV at 0 and +0.08 eV at −1. In that cell they and the perfect crystal were last relaxed with four k-points in place of one, which by itself changed their energies by up to 0.04 eV. HSE06 wasn't run in that cell, and its energies at those charges are given the same changes. Any other charge takes the change of the nearest one that was repeated.", "As the Fermi level rises through the gap, the defect's charge goes from +1 to 0, then −1. (+1/0) lies 0.17 eV above the valence-band top and 1.49 eV below the conduction-band bottom. (0/−1) lies 0.93 eV above the valence-band top and 0.73 eV below the conduction-band bottom.", "Counting from the valence-band top, the study from r²SCAN's energies, in HSE06's gap of 1.65 eV on r²SCAN's structure, has (+1/0) at 0.45 eV; (0/−1) at 1.17 eV.", "At a charge of +1, with two unpaired electrons and 73% of the atoms' spin on one Cr, it has 3 As at 2.45 Å and 1 Sb at 2.61 Å, where Al had 3 As at 2.46 Å and 1 Sb at 2.58 Å. At a charge of 0, with three unpaired electrons and 86% of the atoms' spin on one Cr, it has 3 As at 2.47 Å and 1 Sb at 2.63 Å, where Al had 3 As at 2.46 Å and 1 Sb at 2.58 Å. At a charge of −1, with four unpaired electrons and 91% of the atoms' spin on one Cr, it has 3 As at 2.49 to 2.52 Å and 1 Sb at 2.63 Å, where Al had 3 As at 2.46 Å and 1 Sb at 2.58 Å.", "In HSE06 some of the charge is in a band at a charge of −3, so that state is left out.", "The defect's own relaxation in HSE06 gained 0.04 eV at +3, 0.03 eV at +1, 0.02 eV at 0, 0.02 eV at −1 and 0.01 eV at −2.", "At a charge of −1 the defect can capture a hole from the valence-band top, which frees 0.93 eV. The atoms then move, by 2.0 amu^½ Å in mass-weighted distance, and give 0.16 eV to phonons, so the emission peaks at 0.77 eV. Of that relaxation, 0.03 eV is the correction for the cell's size, mostly for the ions' polarisation beyond it. The motion and its forces are only those within the cell. By the forces that set off that motion, the phonons' mean energy is 33 meV, and so the Huang–Rhys factor is 4.8. That makes the band 0.17 eV wide at half its height in the cold, and 0.23 eV at 300 K. The two states' parabolas cross 0.95 eV up, which is the classical barrier to capture without light. Any error in HSE06's gap passes into these energies. Stiff modes rule the phonons' mean energy, so the Huang–Rhys factor is a lower bound. This isn't the light of a transition within Cr's own d or f shells, which wasn't calculated. This hybrid's light, as it's calculated here, wasn't checked against measurement. This capture's relaxation rests on one k-point in the first supercell, and has no usable check on more. ", "Where Cr has a partly filled d or f shell, its levels are less sure, since its starting structures and spins come from semilocal functionals, and a hybrid too can misplace such a shell."], "on DD-RSH-CAM": ["Our DFT code then relaxed the perfect cell and eight of the defect's structures in DD-RSH-CAM, on the same lattice. The perfect cell's atoms moved by up to 0.01 Å, which gained 0.00 eV, and the defect's structures were given the same moves beforehand. The valence-band top and the gap of 1.78 eV are DD-RSH-CAM's by our DFT code for the crystal's own cell, whose atoms were relaxed likewise, but on a k-mesh and with its symmetry kept. That hardly changed the gap. DD-RSH-CAM's share of exact exchange falls from 100% at short range to 12% at long range, which is the inverse of the crystal's electronic permittivity, and is half way between at 0.4 Å.", "A carrier is widely spread in the hybrid. In so small a cell such a hole's exchange with itself and the size correction tend to make its level too deep, and it may really be shallow. The levels beside a charge of +1 aren't settled.", "At each structure's end our DFT code searched for a lower electronic state, with the net spin free. The atoms were held in that search, so it can miss a state that is lower only once they have moved. For the states that count it found none more than 0.03 eV lower.", "With r²SCAN, VASP also relaxed the states that are stable or nearly so in a larger supercell, of 128 atoms whose images lie 16.2 Å apart, and corrected them likewise. That changed their energies by +0.05 eV at +1, +0.13 eV at 0 and +0.08 eV at −1. In that cell they and the perfect crystal were last relaxed with four k-points in place of one, which by itself changed their energies by up to 0.04 eV. DD-RSH-CAM wasn't run in that cell, and its energies at those charges are given the same changes. Any other charge takes the change of the nearest one that was repeated.", "As the Fermi level rises through the gap, the defect's charge seems to go from +1 to 0, then −1. (+1/0) isn't settled, and came out 0.16 eV above the valence-band top and 1.62 eV below the conduction-band bottom. (0/−1) lies 0.81 eV above the valence-band top and 0.97 eV below the conduction-band bottom.", "Counting from the valence-band top, the study from r²SCAN's energies, in HSE06's gap of 1.7 eV, has (+1/0) at 0.45 eV; (0/−1) at 1.17 eV. That puts (+1/0) 1.21 eV and (0/−1) 0.48 eV below HSE06's conduction-band bottom.", "At a charge of +1, with two unpaired electrons and 70% of the atoms' spin on one Cr, it has 3 As at 2.49 to 2.53 Å and 1 Sb at 2.69 Å, where Al had 3 As at 2.46 Å and 1 Sb at 2.58 Å. At a charge of 0, with three unpaired electrons and 84% of the atoms' spin on one Cr, it has 3 As at 2.50 Å and 1 Sb at 2.70 Å, where Al had 3 As at 2.46 Å and 1 Sb at 2.58 Å. At a charge of −1, with four unpaired electrons and 93% of the atoms' spin on one Cr, it has 3 As at 2.53 to 2.56 Å and 1 Sb at 2.65 Å, where Al had 3 As at 2.46 Å and 1 Sb at 2.58 Å.", "In DD-RSH-CAM some of the charge is in a band at a charge of +3 and −3, so those are left out.", "The defect's own relaxation in DD-RSH-CAM gained 0.15 eV at +1, 0.05 eV at 0, 0.04 eV at −1 and 0.03 eV at −2. At a charge of +1 a carrier has a wide orbital, which in so small a cell gains up to 0.19 eV too much by exchange with itself, so it may be bound that much less.", "At a charge of 0 the defect can capture an electron from the conduction-band bottom, which frees 0.97 eV. The atoms then move, by 2.1 amu^½ Å in mass-weighted distance, and give 0.15 eV to phonons, so the emission peaks at 0.83 eV. Of that relaxation, 0.03 eV is the correction for the cell's size, mostly for the ions' polarisation beyond it. The motion and its forces are only those within the cell. By the forces that set off that motion, the phonons' mean energy is 33 meV, and so the Huang–Rhys factor is 4.4. That makes the band 0.16 eV wide at half its height in the cold, and 0.22 eV at 300 K. The two states' parabolas cross 1.2 eV up, which is the classical barrier to capture without light. Any error in DD-RSH-CAM's gap passes into these energies. Stiff modes rule the phonons' mean energy, so the Huang–Rhys factor is a lower bound. This isn't the light of a transition within Cr's own d or f shells, which wasn't calculated. This hybrid's light, as it's calculated here, wasn't checked against measurement.", "Where Cr has a partly filled d or f shell, its levels are less sure, since its starting structures and spins come from semilocal functionals, and a hybrid too can misplace such a shell."]}, "run_times": ["HSE06 single point, with a search for lower states, in our DFT code, 2 runs (64 atoms): 432 to 994 s each on 8 vCPUs (Intel Xeon).", "HSE06 relaxation, with a search for lower states, in our DFT code, 10 runs (64 atoms): 186 to 2,766 s each on 8 vCPUs (AMD EPYC, Intel Xeon).", "HSE06 band edges of the host in our DFT code, 2 runs (16 atoms): 21 to 51 s each on 16 vCPUs (AMD EPYC, Intel Xeon).", "HSE06 relaxation of the host's own cell in our DFT code (16 atoms): 30 s on 8 vCPUs (AMD EPYC).", "DD-RSH-CAM single point, with a search for lower states, in our DFT code, 2 runs (64 atoms): 386 to 935 s each on 8 vCPUs (Intel Xeon).", "DD-RSH-CAM relaxation, with a search for lower states, in our DFT code, 9 runs (64 atoms): 284 to 6,162 s each on 8 vCPUs (AMD EPYC, Intel Xeon).", "DD-RSH-CAM band edges of the host in our DFT code (16 atoms): 75 s on 16 vCPUs (Intel Xeon).", "DD-RSH-CAM relaxation of the host's own cell in our DFT code (16 atoms): 45 s on 8 vCPUs (AMD EPYC).", "HSE06 single point of a reference in our DFT code, 2 runs (1 to 2 atoms): 7 to 29 s each on 8 vCPUs (AMD EPYC).", "r²SCAN single point, with a search for lower states, in our DFT code, 4 runs (64 atoms): 79 to 250 s each on 8 vCPUs (AMD EPYC, Intel Xeon).", "r²SCAN single point of a reference in our DFT code, 2 runs (1 to 2 atoms): 4 to 8 s each on 8 vCPUs (AMD EPYC)."]}